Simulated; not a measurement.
{"formula": "Ti5Si3", "space_group": "P6_3/mcm", "property": "dilute substitutional solute", "of": {"solute": "C", "on_the_site_of": "Si"}, "method": {"name": "r²SCAN supercell, relaxed in a fixed cell and corrected for its strain", "program": "dft", "known_error": "In pure non-magnetic metals, plain r²SCAN missed 22 measured heats of solution by 0.13 eV on average and up to 0.5, 32 changes of volume by 0.6 Å³ and up to 3.8, with transition metals' the worst, and 18 bindings with a vacancy by 0.07 eV and up to 0.2, and all three heats at saturation were 0.3 to 0.7 eV too high; no compound was checked."}, "notes": ["Those differ slightly, which adds to the error of any difference between the runs, and can by itself fail a check.", "One atom of C took the place of one of Si in a supercell of 96 atoms that repeats every 10.2 Å, and the atoms were relaxed in the fixed cell.", "No site between the atoms was calculated, and C usually prefers one in a metal. Each relaxation kept its starting symmetry, so a lower form with less would have been missed. Zero-point motion and the entropy of vibrations are left out.", "An element's sites are numbered in the order in which the structure lists them."], "structure": {"cell": {"a": 7.445, "c": 5.112}, "sites": [["Ti", "4d", "1/3", "2/3", 0], ["Ti", "6g", 0.2506, 0, 0.25], ["Si", "6g", 0.6081, 0, 0.25]], "relaxed_in": "r²SCAN", "starting_structure": "a measured one from the Crystallography Open Database"}, "values": {"replaces": "Si", "heat_of_solution_from_its_element_eV": -0.13, "chemical_potential_of_the_replaced_atom_for_that_heat_from_its_element_eV": -2.13, "heat_of_solution_at_saturation_eV": 2.12, "change_of_volume_Å3_per_solute_atom": -10.7, "strongest_binding_with_a_neighbouring_vacancy_eV": null}, "ground_state": {"method": "r²SCAN", "program": "dft", "energy_above_hull_meV_per_atom": 0, "magnetic_order": "none"}, "notes_on_the_results": {"notes": ["With a vacancy of Ti1 at 2.63 Å, a check fails. It changes the moments of atoms over 5.0 Å away by up to 0.5 μB, so the supercell has left the crystal's magnetic state. So any figure below for the binding energy is only as calculated, and doesn't count as a value.", "Its heat of solution on Si is −0.13 eV, counted from graphite (space group P6_3/mmc), so dissolving it gives off heat. That is for the growth of the host that favours the solute most, with a chemical potential, counted from the element at 0 K, of −2.13 eV for Si, in equilibrium with solid Ti₂Si (structure by analogy). At saturation the heat on Si is 2.12 eV, with chemical potentials, counted from the elements at 0 K, of −2.25 eV for C and −2.13 eV for Si, in equilibrium with solid Ti₂Si (structure by analogy) and solid Ti₃C₂ from Alexandria. The higher that is, the less dissolves there. The other elements' sites weren't calculated, and may be cheaper.", "Relaxing moves the nearest atoms: 9 Ti by 0.14 Å inwards on average; 2 Si by 0.11 Å outwards on average. By the cell's stress and the host's bulk modulus, each atom of C would shrink the crystal by 10.7 Å³, or 70% of a mean atom's volume. For the fixed cell's strain, 0.02 eV has been taken off its energy there. For so large a misfit, larger cells changed the heats by up to 0.2 eV in our tests. The C has next to no moment.", "Its binding energy with a vacancy of Ti2 at 2.66 Å is 0.65 eV, so they attract. There the C moves 0.41 Å away from the empty site. With other neighbours it is 0.40 eV for Ti2 at 2.76 Å, 0.31 eV for Si at 3.02 Å, 0.31 eV for Ti1 at 2.63 Å and −0.10 eV for Ti2 at 2.56 Å. Each is counted from the solute and the vacancy in cells of their own, with every cell corrected for its strain."]}, "run_times": {"this_property": ["Choice of a supercell: 2 s on 16 vCPUs (Intel Xeon).", "r²SCAN single point, 15 runs: from 11 s (16 atoms, 900 k-points) to 15 min (95 atoms, 3×3×3 k-mesh, spin-polarised) on 16 vCPUs (AMD EPYC), summing to 1.7 h.", "r²SCAN single point, 6 runs (150 k-points, spin-polarised): from 7.7 min (96 atoms) to 20 min (95 atoms) on 32 vCPUs (AMD EPYC), summing to 78 min.", "r²SCAN relaxation in a fixed cell, 24 runs (3×3×3 k-mesh): from 1.7 min (95 atoms, 5 steps) to 9.5 min (95 atoms, spin-polarised, 4 steps) on 16 vCPUs (AMD EPYC), summing to 91 min.", "r²SCAN relaxation in a fixed cell (95 atoms, 3×3×3 k-mesh, spin-polarised, 3 steps): 99 min on 16 vCPUs (AMD EPYC).", "Together these used 119 vCPU-hours.", "Its runs, timed or not, include those on the perfect crystal, but not any shared ones behind its elements' energies and its competing phases."]}}